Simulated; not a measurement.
{"material": "amorphous SiO₂/largely crystalline HfO₂ with an oxide layer of 75% Sn and 25% W", "family": "dipole layers between amorphous silica and largely crystalline hafnia", "design": {"dopant": "Sn", "codopant": "W", "share": 25}, "added_cations_1e14_per_cm2": {"Sn": 5.44, "W": 1.81}, "method": "Learned potentials made this structure. NEP89 quenched the two films, and PET-MAD relaxed them, and then, with every mass set to 25 u, melted the middle of the stack at 5000 K, held it at 3200 K for 4.5 ps, cooled it to 1400 K in 9 ps and then to 100 K, and relaxed it. r²SCAN at 500 eV (PAW, Γ point, dipole correction) then relaxed it for up to 12 steps, towards 0.12 eV/Å. Atoms tagged 0 stayed where the potentials put them, and those tagged 2 moved as one body. The undoped stacks' and crystalline oxides' values were calculated beforehand in the DFT code, with the same PAW files. A threshold shift is the vacuum step of a blank, which is the same stack with a layer of HfO₂, less this stack's.", "check_against_measurements": "This method missed its check: for six elements, differences between mean shifts were 0.32 V off, where 0.25 was allowed and predicting no change gives 0.44. That supports a large change's direction, and not its size. The other quantities are unchecked. No measured shift was compared for Sn. No measured shift was compared for W.", "limits": "There is no silicon channel, gate metal or fixed charge, and the layer was put at the interface by hand. The potentials have no explicit long-range electrostatics. PET-MAD's energies favour large dipoles more than r²SCAN's do, so it probably exaggerates differences between layers. The slab's free faces can set its gap. The melt's height is fixed by an assumed volume for each oxide, which the added thickness mostly repeats.", "note": "This is one small glass. Its step scatters from glass to glass by 0.6 to 1.2 V, depending on the layer, so only the mean of many is a prediction. A state's shares are as the DFT code divides it among the atoms, and another division would give other shares.", "zero_of_the_shifts": "The blank only adds HfO₂ to HfO₂, which should shift nothing, yet its vacuum step lies 0.26 ± 0.05 V from that of the stack with no layer, for an unknown cause. So the zero of these shifts is unsure by about that much, and those from the blank were mostly more negative than the measured ones. This layer's mean shift is negative from the blank and positive from the stack with no layer, so the calculation doesn't show which way it moves a threshold.", "threshold_shift_of_all_cells_V": {"mean": -0.111, "standard_error": 0.076, "cells": 116, "mean_from_the_stack_with_no_layer": 0.153}, "r2SCAN": {"vacuum_step_hafnia_less_silica_eV": -1.118, "slab_gap_eV": 2.041, "highest_filled_state_shares": {"Si": 0.01, "O": 0.95, "Hf": 0.04, "W": 0.0, "Sn": 0.01}, "lowest_empty_state_shares": {"Si": 0.01, "O": 0.5, "Hf": 0.04, "W": 0.01, "Sn": 0.44}, "threshold_shift_V": 0.721, "largest_force_left_eV_per_angstrom": 0.474, "dopants": {"Sn": {"effective_coordination_number": 4.95, "oxygen_bond_angstrom": 2.024, "share_of_its_oxygens_on_Si": 0.22, "share_of_its_oxygens_on_Hf": 0.65}, "W": {"effective_coordination_number": 4.45, "oxygen_bond_angstrom": 1.829, "share_of_its_oxygens_on_Si": 0.3, "share_of_its_oxygens_on_Hf": 0.4}}, "Si_O_Si_bridges": 42, "oxygens_on_one_Si": 12, "O_O_bonds": 0}, "structure_from_the_learned_potentials": {"cell_angstrom": [10.5, 10.5, 31.0], "elements": "Si O O Si Si Si Si O O Si Si O Si O O O O O O Si O O Si O O O O Si O Si O Si O O O O O O Si O O O Si O Si O Si Si O Si O Si Si O O Si O O O O O O O Si O Si O O O O O O O O O O Hf O O O O O O Hf Hf O Hf Hf Hf Hf O Hf O O Hf Hf Hf O O O O O O Hf Hf O O O O O O O Hf O O Hf O O O O O Hf O Hf O O O O O O O Hf O Hf O Hf Hf O O O Hf O Hf Hf O O W O O Sn O O Sn O Sn O O O O Sn Sn O O Sn O W O O O O", "tags": "11100111110010101000110110011010100010101011100001110010100110110111010111121121121111111211121121112122112111212211122121112212122112112111221111111111111111111111111111", "positions_angstrom": [[0.158, 0.936, 13.15], [4.261, 4.286, 10.929], [3.289, 8.196, 11.765], [3.596, 3.694, 6.778], [5.059, 10.08, 8.598], [8.049, 6.047, 13.509], [0.592, 5.35, 13.057], [9.975, 10.095, 12.524], [9.659, 2.184, 12.828], [1.902, 7.44, 11.465], [6.963, 6.134, 8.365], [6.933, 4.547, 8.656], [9.918, 9.377, 11.082], [4.485, 0.013, 5.387], [5.991, 3.033, 12.492], [4.47, 0.942, 7.902], [1.539, 1.096, 12.293], [0.477, 1.61, 8.045], [4.698, 9.013, 7.45], [1.615, 8.083, 7.237], [4.543, 5.096, 13.46], [10.23, 5.773, 9.506], [4.222, 6.594, 6.731], [0.815, 4.466, 11.703], [8.001, 3.503, 10.945], [10.227, 4.294, 7.387], [6.672, 10.283, 8.764], [4.407, 9.312, 11.436], [3.48, 2.703, 12.87], [5.058, 1.201, 6.384], [7.287, 4.804, 14.175], [3.952, 9.093, 5.986], [9.989, 10.456, 9.866], [4.401, 7.62, 5.45], [2.312, 8.982, 6.027], [0.42, 6.954, 7.164], [1.414, 6.75, 12.846], [8.428, 6.353, 7.663], [4.266, 3.118, 9.792], [5.656, 6.439, 7.473], [0.74, 8.44, 10.94], [4.059, 3.789, 8.325], [3.058, 1.471, 11.926], [3.276, 1.937, 10.361], [7.2, 3.234, 9.566], [4.502, 2.638, 5.934], [7.608, 0.792, 7.865], [0.862, 3.185, 7.862], [8.03, 2.126, 8.737], [7.13, 7.763, 11.118], [1.013, 6.255, 16.951], [1.018, 5.05, 10.221], [9.959, 5.845, 7.903], [2.048, 3.235, 6.762], [8.544, 8.532, 10.99], [10.395, 0.1, 8.298], [6.822, 7.067, 9.681], [1.39, 3.783, 9.288], [3.802, 5.15, 6.129], [4.234, 9.684, 9.876], [4.022, 0.173, 12.232], [8.996, 0.065, 7.436], [9.623, 6.943, 18.458], [4.586, 3.852, 12.484], [0.916, 9.347, 8.038], [7.798, 2.244, 20.26], [5.766, 2.509, 9.78], [5.899, 8.724, 11.59], [6.688, 1.162, 6.549], [2.098, 6.266, 10.351], [2.917, 7.122, 7.645], [7.207, 6.614, 12.246], [6.429, 8.239, 21.678], [1.44, 0.927, 21.387], [9.991, 5.657, 20.728], [6.729, 0.276, 25.613], [3.183, 6.323, 17.591], [2.189, 6.966, 19.37], [8.659, 6.053, 23.972], [5.533, 0.194, 18.95], [6.468, 4.421, 17.116], [9.923, 4.012, 23.231], [3.764, 4.872, 16.233], [2.502, 1.884, 19.906], [8.404, 7.078, 19.988], [2.093, 4.434, 18.088], [5.815, 9.928, 20.77], [2.607, 8.726, 20.447], [0.192, 2.385, 22.211], [5.256, 5.853, 24.482], [1.85, 2.535, 16.069], [5.5, 2.434, 22.755], [6.893, 5.788, 20.077], [3.569, 9.444, 24.44], [7.514, 10.202, 18.045], [10.314, 5.913, 22.675], [7.595, 7.631, 23.266], [3.432, 7.511, 21.996], [1.106, 1.748, 18.391], [8.206, 8.618, 16.765], [6.641, 4.854, 25.456], [1.504, 3.535, 20.832], [0.361, 7.554, 23.736], [5.489, 9.895, 24.422], [9.622, 7.159, 16.336], [4.296, 4.825, 20.905], [7.403, 2.719, 23.523], [6.103, 6.108, 22.72], [3.835, 2.263, 21.508], [4.188, 2.797, 18.652], [1.981, 2.516, 23.357], [9.969, 4.16, 18.155], [2.733, 0.588, 23.185], [6.054, 7.923, 24.592], [9.882, 2.563, 16.171], [5.123, 6.696, 20.86], [3.913, 10.104, 21.712], [6.374, 0.308, 22.805], [4.615, 4.14, 23.459], [3.362, 8.19, 16.964], [3.502, 6.584, 24.984], [2.921, 4.114, 22.256], [6.273, 9.968, 14.288], [4.063, 9.896, 17.698], [8.537, 9.31, 23.884], [9.881, 0.844, 23.328], [7.51, 8.733, 19.436], [8.893, 2.44, 25.562], [4.628, 8.412, 19.78], [1.829, 5.679, 22.95], [4.449, 1.33, 24.009], [5.706, 4.169, 19.181], [5.929, 9.542, 16.885], [8.171, 0.968, 24.443], [7.291, 1.517, 16.93], [10.234, 9.308, 22.661], [8.295, 4.095, 24.657], [9.179, 2.538, 20.974], [9.054, 7.66, 21.842], [6.39, 2.821, 20.916], [2.452, 7.712, 23.74], [1.447, 9.643, 23.488], [0.706, 4.278, 16.31], [0.609, 5.502, 19.041], [1.823, 10.295, 16.758], [7.683, 0.643, 20.06], [7.758, 2.315, 12.5], [9.515, 5.667, 13.018], [0.738, 8.764, 21.021], [5.563, 4.985, 15.19], [7.536, 1.986, 14.289], [5.152, 2.934, 15.273], [1.966, 9.166, 14.882], [0.471, 0.6, 14.722], [3.675, 2.881, 16.675], [5.478, 6.898, 15.672], [4.768, 5.911, 18.731], [4.222, 0.899, 16.359], [9.594, 0.246, 17.523], [6.689, 8.387, 15.397], [8.288, 3.507, 17.029], [7.596, 3.167, 18.93], [9.25, 5.144, 16.012], [6.073, 1.123, 15.365], [7.462, 0.831, 11.753], [0.504, 1.065, 16.8], [2.818, 10.42, 19.258], [8.199, 7.272, 14.594], [0.277, 8.238, 15.294], [1.058, 4.657, 14.399]]}, "structure_after_r2SCAN": {"cell_angstrom": [10.5, 10.5, 31.0], "elements": "Si O O Si Si Si Si O O Si Si O Si O O O O O O Si O O Si O O O O Si O Si O Si O O O O O O Si O O O Si O Si O Si Si O Si O Si Si O O Si O O O O O O O Si O Si O O O O O O O O O O Hf O O O O O O Hf Hf O Hf Hf Hf Hf O Hf O O Hf Hf Hf O O O O O O Hf Hf O O O O O O O Hf O O Hf O O O O O Hf O Hf O O O O O O O Hf O Hf O Hf Hf O O O Hf O Hf Hf O O W O O Sn O O Sn O Sn O O O O Sn Sn O O Sn O W O O O O", "tags": "11100111110010101000110110011010100010101011100001110010100110110111010111121121121111111211121121112122112111212211122121112212122112112111221111111111111111111111111111", "positions_angstrom": [[0.248, 0.923, 13.022], [4.278, 4.307, 10.934], [3.286, 8.183, 11.812], [3.596, 3.694, 6.778], [5.059, 10.08, 8.598], [7.904, 6.216, 13.624], [0.465, 5.45, 13.105], [10.021, 10.072, 12.51], [9.673, 2.14, 12.892], [1.9, 7.419, 11.494], [6.963, 6.134, 8.365], [6.933, 4.547, 8.656], [9.932, 9.342, 11.063], [4.485, 0.013, 5.387], [6.046, 3.173, 12.577], [4.47, 0.942, 7.902], [1.543, 1.153, 12.09], [0.477, 1.61, 8.045], [4.698, 9.013, 7.45], [1.615, 8.083, 7.237], [4.416, 5.164, 13.441], [10.216, 5.777, 9.51], [4.222, 6.594, 6.731], [0.623, 4.551, 11.75], [8.04, 3.479, 10.957], [10.227, 4.294, 7.387], [6.672, 10.283, 8.764], [4.391, 9.302, 11.424], [3.535, 2.682, 12.862], [5.058, 1.201, 6.384], [7.131, 5.019, 14.366], [3.952, 9.093, 5.986], [9.98, 10.434, 9.868], [4.401, 7.62, 5.45], [2.312, 8.982, 6.027], [0.42, 6.954, 7.164], [1.368, 6.792, 12.897], [8.428, 6.353, 7.663], [4.304, 3.149, 9.782], [5.656, 6.439, 7.473], [0.755, 8.411, 10.924], [4.059, 3.789, 8.325], [3.101, 1.486, 11.861], [3.326, 1.955, 10.322], [7.221, 3.24, 9.561], [4.502, 2.638, 5.934], [7.608, 0.792, 7.865], [0.862, 3.185, 7.862], [8.03, 2.126, 8.737], [7.114, 7.772, 11.118], [0.775, 6.648, 16.901], [0.975, 5.036, 10.24], [9.959, 5.845, 7.903], [2.048, 3.235, 6.762], [8.549, 8.508, 11.036], [10.395, 0.1, 8.298], [6.822, 7.054, 9.7], [1.39, 3.783, 9.288], [3.802, 5.15, 6.129], [4.219, 9.666, 9.871], [3.998, 0.16, 12.234], [8.996, 0.065, 7.436], [9.356, 7.296, 18.474], [4.589, 3.896, 12.488], [0.916, 9.347, 8.038], [7.567, 2.657, 20.411], [5.795, 2.53, 9.828], [5.903, 8.765, 11.593], [6.688, 1.162, 6.549], [2.097, 6.209, 10.425], [2.917, 7.122, 7.645], [7.131, 6.654, 12.29], [6.184, 8.69, 21.818], [1.251, 1.304, 21.566], [9.876, 6.127, 20.818], [6.523, 0.688, 25.754], [3.009, 6.678, 17.543], [1.984, 7.543, 19.25], [8.452, 6.464, 24.114], [5.341, 0.612, 19.065], [6.246, 4.761, 17.212], [9.717, 4.424, 23.372], [3.525, 5.101, 16.273], [2.405, 2.257, 20.189], [8.224, 7.447, 20.104], [1.921, 4.993, 18.179], [5.602, 10.376, 20.964], [2.356, 9.142, 20.571], [-0.023, 2.797, 22.362], [5.05, 6.264, 24.623], [1.647, 2.811, 16.515], [5.309, 2.866, 22.938], [6.663, 6.22, 20.171], [3.363, 9.856, 24.582], [7.272, 10.529, 18.201], [10.104, 6.331, 22.819], [7.389, 8.042, 23.407], [3.19, 7.942, 22.087], [0.695, 2.189, 18.904], [8.047, 8.999, 16.778], [6.435, 5.266, 25.597], [1.348, 3.9, 20.995], [0.155, 7.965, 23.877], [5.283, 10.307, 24.563], [9.36, 7.435, 16.364], [4.076, 5.278, 21.014], [7.196, 3.131, 23.664], [5.87, 6.539, 22.838], [3.665, 2.686, 21.677], [3.962, 3.2, 18.788], [1.774, 2.928, 23.498], [9.821, 4.562, 18.252], [2.527, 0.999, 23.326], [5.848, 8.335, 24.734], [9.686, 2.82, 16.367], [4.907, 7.138, 21.01], [3.694, 10.55, 21.81], [6.168, 0.72, 22.946], [4.408, 4.551, 23.6], [2.96, 8.657, 16.605], [3.296, 6.996, 25.125], [2.712, 4.543, 22.427], [5.91, 10.186, 14.522], [3.95, 10.214, 17.922], [8.331, 9.722, 24.025], [9.675, 1.256, 23.469], [7.378, 9.116, 19.589], [8.687, 2.852, 25.703], [4.398, 8.847, 19.865], [1.623, 6.09, 23.091], [4.243, 1.742, 24.15], [5.484, 4.603, 19.309], [5.701, 9.547, 17.214], [7.965, 1.38, 24.584], [7.053, 1.813, 17.038], [10.029, 9.714, 22.815], [8.089, 4.507, 24.798], [8.96, 2.954, 21.108], [8.824, 8.047, 21.972], [6.176, 3.268, 21.06], [2.246, 8.123, 23.881], [1.241, 10.054, 23.63], [0.557, 4.625, 16.399], [0.404, 6.002, 19.093], [1.403, 10.669, 17.127], [7.419, 1.054, 20.235], [7.781, 2.362, 12.525], [9.408, 5.865, 13.221], [0.486, 9.156, 21.129], [5.335, 5.232, 15.209], [7.538, 2.105, 14.353], [4.976, 3.179, 15.35], [1.49, 9.524, 15.509], [0.8, 0.659, 14.582], [3.575, 3.131, 16.806], [5.136, 7.151, 15.698], [4.518, 6.319, 18.752], [4.074, 1.147, 16.538], [9.315, 0.609, 17.882], [6.43, 8.615, 15.574], [8.078, 3.876, 17.172], [7.382, 3.554, 19.05], [9.061, 5.415, 16.11], [5.98, 1.456, 15.382], [7.4, 0.873, 11.838], [0.217, 1.56, 17.351], [2.625, 10.836, 19.374], [7.917, 7.486, 14.698], [-0.004, 8.44, 15.106], [0.897, 4.741, 14.472]]}, "run_times": ["melt and quench of 2 cells with the learned potential PET-MAD, 64 runs (170 atoms): 2,104 to 5,144 s each on 4 vCPUs (AMD EPYC, Intel Xeon).", "r²SCAN relaxation, 128 runs (170 atoms): 124 to 938 s each on 16 vCPUs (AMD EPYC, Intel Xeon).", "HSE06 single point, 3 runs (170 atoms): 432 to 1,078 s each on 16 vCPUs (AMD EPYC, Intel Xeon)."]}